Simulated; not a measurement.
{"formula": "Tl2ZnSiSe4", "space_group": "I-42m", "property": "spin–orbit splittings at the band edges", "method": {"name": "r²SCAN with spin–orbit coupling", "program": "dft", "known_error": "In our tests on 11 semiconductors with no atom heavier than tellurium, r²SCAN's split-off energies were typically 5% under the measured ones (in Carrier and Wei, arXiv:cond-mat/0403409), while its gaps are usually too narrow, and its spin splittings have had only one test against measurement (Sakano et al., arXiv:1205.3005)."}, "notes": ["The bands, and so the gap, were made self-consistent with spin–orbit coupling, with no atom moved.", "Coordinates of k are in the reciprocal axes of the conventional cell.", "The remaining notes are on the crystal's structure and ground state.", "Without spin–orbit coupling, a narrow gap in r²SCAN+rVV10 of a compound of Sb, Te, Hg or Tl can be too wide as well as too narrow.", "With spin–orbit coupling a gap in r²SCAN+rVV10 is usually too narrow, so it needn't be nearer the real one than the gap without."], "values": {"r²SCAN_gap_without_the_coupling_eV": 0.81, "r²SCAN_gap_with_the_coupling_eV": 0.6, "valence_top_at": "near k = (0, 0, 0.71)", "conduction_bottom_at": "zone-boundary point k = (1, 0, 0)", "valence_spin_splitting_meV": 0, "conduction_spin_splitting_meV": 0, "conduction_spin_splitting_coefficient_α_eV_Å": 0.07}, "structure": {"cell": {"a": 8.006, "c": 6.359}, "sites": [["Tl", "4c", 0, 0.5, 0], ["Zn", "2a", 0, 0, 0], ["Si", "2b", 0, 0, 0.5], ["Se", "8i", 0.1578, 0.1578, 0.2727]], "relaxed_in": "r²SCAN+rVV10", "starting_structure": "a calculated one, made by putting other elements into a structure from the Materials Project or the Crystallography Open Database and relaxing it with the learned potential PET-OMat"}, "ground_state": {"method": "r²SCAN+rVV10", "program": "dft", "energy_above_hull_meV_per_atom": 6, "magnetic_order": "none"}, "notes_on_the_results": {"notes": ["Without the coupling, neither edge is a threefold level that lies clear of the other bands, so no split-off energy is given.", "Spins at the valence edge: the band's two branches lie within 1 meV of each other. The edge is a valley away from the k-points at which time reversal makes them meet, so it has no linear coefficient.", "Spins at the conduction edge: the band's two branches lie within 1 meV of each other. Near the zone-boundary point k = (1, 0, 0) they part by 2αk, with a linear coefficient α of 0.07 eV Å across [0 0 1] and next to nothing along it. The spins turn the opposite way to k as k goes round the point, in Dresselhaus's pattern. Their component along any one axis makes up at most 50% of their squared length, with each direction of k weighted by its splitting squared. Rashba's pattern makes up 0% of the spins' squared length, with the same weights."]}, "run_times": {"this_property": ["r²SCAN single point, 2 runs (8 atoms): 11 s (45 k-points) and 11 s (192 k-points) on 4 vCPUs (Intel Xeon).", "r²SCAN single point with band energies, 3 runs (8 atoms, 5×5×5 k-mesh): from 15 s (bands at 17 k-points) to 28 s (bands at 96 k-points) on 4 vCPUs (Intel Xeon), summing to 70 s.", "r²SCAN+SOC single point with band energies (8 atoms, 96 k-points, with a search for the band edges over many further k-points): 23 s on 16 vCPUs (Intel Xeon).", "Together these used 12 vCPU-minutes."]}}